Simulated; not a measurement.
{"formula": "La3As2O7Br", "space_group": "P4_2/mnm", "property": "refractive index and optical absorption", "method": {"name": "r²SCAN by independent particles, moved to HSE06's gap, without excitons, local fields, phonons or spin–orbit coupling", "program": "dft", "known_error": "In our tests on 54 crystals with direct gaps over 1.2 eV, it missed the refractive index measured below the gap by 3% on average, while Abbe numbers were about a quarter too high, and absorption near the edge was often only half the measured."}, "notes": ["r²SCAN misplaces the f levels of La, so the transitions from or to them are unreliable.", "The remaining notes are on the crystal's structure and ground state.", "The gap in r²SCAN is typically 20 to 30% too narrow, by our tests."], "values": {"refractive_index_at_long_wavelengths": 1.94, "electronic_permittivity": 3.74, "refractive_index_at_589_nm": 1.98, "birefringence_at_long_wavelengths": 0.0, "birefringence_at_589_nm": 0.001, "abbe_number": 33, "onset_of_direct_absorption_at_1_per_μm_eV": 4.68, "onset_above_band_gap_eV": 0.42, "onset_of_direct_absorption_at_10_per_μm_eV": 4.96, "direct_absorption_at_589_nm_per_μm": 0, "efficiency_of_an_ideal_solar_cell_0.5_μm_thick_by_direct_absorption_percent": 0.0}, "structure": {"cell": {"a": 13.087, "c": 5.601}, "sites": [["La", "4f", 0.239, 0.239, 0], ["La", "8i", 0.0459, 0.6375, 0], ["As", "8i", 0.2867, 0.5288, 0], ["O", "4d", 0, 0.5, 0.25], ["O", "8i", 0.207, 0.4205, 0], ["O", "16k", 0.0931, 0.2806, 0.2645], ["Br", "4g", 0.1467, 0.8533, 0]], "relaxed_in": "r²SCAN", "starting_structure": "a calculated one from the Materials Project"}, "ground_state": {"method": "r²SCAN", "program": "dft", "energy_above_hull_meV_per_atom": 0, "magnetic_order": "none"}, "notes_on_the_results": {"notes": ["Every transition is moved up by 0.76 eV, which makes the least direct gap 4.26 eV, as in HSE06. That is also its band gap.", "The transition across r²SCAN's least direct gap, at Γ, is forbidden or nearly so: its Kane energy 2|p|²/m is under 0.01 eV. The first transition at that point whose mean Kane energy is 1 eV or more lies 1.58 eV higher.", "Direct absorption that is under 1 per μm, but can still matter in a thick piece, begins at the least direct gap of 4.26 eV.", "Some polarisation reaches 1 per μm at 4.67 eV, and at 4.99 eV all of them do, a spread of 0.32 eV. By axis, it is first reached at 4.67 eV across c and 4.99 eV along c.", "Up to 11 eV, the mean ε₂, smoothed by 0.1 eV, has peaks of 1.0 at 5.1 eV, 4.5 at 6.9 eV, 5.4 at 8.1 eV and 5.4 at 9.4 eV.", "The onsets share the error of HSE06's gap. In our tests on crystals other than halides to which it gave 4 to 6 eV, HSE06 missed 14 measured band gaps by 0.4 eV on average, nearly always too narrow, and 28 edges of absorption by as much, either way."]}, "run_times": {"this_property": ["HSE06 single point with band energies (52 atoms, 6 k-points, bands at 4 k-points): 36 s on 32 vCPUs (AMD EPYC).", "r²SCAN single point with independent-particle optics (52 atoms, 24 k-points, 12-point k-mesh for the optics, 555 bands, k·p interpolation between the k-points): 2.5 min on 16 vCPUs (AMD EPYC).", "r²SCAN single point with independent-particle optics (52 atoms, 24 k-points, 1 k-point for the optics, 245 empty bands): 63 s on 16 vCPUs (AMD EPYC).", "Together these used 76 vCPU-minutes."]}}